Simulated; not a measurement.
{"reaction": "[Mn(C₂H₆O₇P₂)(H₂O)₄] ⇌ [Mn(C₂H₅O₇P₂)(H₂O)₄]⁻ + H⁺", "what": "Loss of a proton from Mn(II) with 1 × 1-hydroxyethane-1,1-diphosphonate, at a net charge of 0", "ligand": {"name": "1-hydroxyethane-1,1-diphosphonate", "as_a_neutral_molecule": "C₂H₈O₇P₂", "SMILES_without_its_movable_protons,_and_with_its_donors_numbered": "[O-:1]P([O-:2])(=[O:3])C(C)([O-:7])P([O-:4])([O-:5])=[O:6]"}, "about": "An equilibrium in water at 25 °C and infinite dilution, of the sort that decides what wet etches, cleans and polishes dissolve and keep in solution. A complex here has one central atom, and is given in its lowest form found, with whatever number of bound waters that has. Ions and ligands are crossed to fill series, so many of these species would really precipitate, polymerise or react further, or form too slowly to be seen, and none of that is considered.", "series": ["Loss of a proton from M(II) with 1 × 1-hydroxyethane-1,1-diphosphonate, at a net charge of 0", "Loss of a proton from Mn(II) with 1 × L, at a net charge of 0", "Loss of a proton from Mn(II) with n × 1-hydroxyethane-1,1-diphosphonate, at a net charge of +2 − 2n", "Loss of a proton from Mn(II) with 1 × 1-hydroxyethane-1,1-diphosphonate, at a net charge of q"], "method": {"solvent": "There are two models of the water, both inside a continuum. The fuller one gives each solute 12 explicit outer waters, beyond any that are bound to its centre. The other has no outer waters. The continuum has no hydrogen bonds, and hydrates small or highly charged ions too weakly, so without outer waters a reaction that neutralises charge is often too favourable by many powers of ten.", "structures": "The learned potential OrbMol-v2, with a cheap continuum and corrections from DFT, searched the number of bound waters, the donors, the protons' places, the shape and the conformation. The lowest forms were then relaxed in B3LYP-D4 by PySCF, in C-PCM water with SMD's radii, with def2-SVP on H to F, def2-TZVP on heavier atoms (less the main groups' f functions), and diffuse functions on N, chalcogens and halogens. They were ranked by their free energy in ωB97M-V, the main method, less 8 kJ/mol for each bound water, which is our estimate of its gain from outer waters. The lowest was given outer waters, as were any close second and any likely form with one or two more bound waters, which may last only among outer ones. The lowest of those was then taken, by that method and the potential's vibrations, or by DFT's own where those were in doubt. It's used in every method. The model with no outer waters uses the form from which that cluster was begun, which needn't be its own lowest. Except under its clusters, a species is described below as it is with no outer waters.", "outer_waters": "The learned potential searched about 250 arrangements of the outer waters on that form, and B3LYP-D4 relaxed the whole of the likeliest cluster in which the solute keeps its protons and ligands. Its vibrations are from one-sided differences of DFT's forces, less the potential's estimate of their anharmonic error. A solute X has the chemical potential of X(H₂O)₁₂, less that of (H₂O)₁₂ at a twelfth of the liquid's concentration. One minimum so stands for the liquid's many arrangements. Bound waters may come off as it relaxes, which leaves more than 12 outer ones, and those further ones are subtracted at water's own chemical potential. The solute's conformation isn't searched again among the waters, so it may keep an inner hydrogen bond that they would really open. A free ligand, or an ion with only water's ligands, usually has the mean of two or three independent searches. Any CCSD(T) value with outer waters is ωB97M-V's, plus what CCSD(T) changes in the reaction without them, in which each proton is for this counted as H₃O⁺ less H₂O. There is none if a species has another form among the waters.", "free_energies": "All methods share the terms for nuclear motion: a rigid rotor with B3LYP-D4's unscaled harmonic vibrations, from differences of its forces, with Grimme's free-rotor entropy for modes under about 100 cm⁻¹. Small imaginary wavenumbers, which waters' nearly free turns often give, count as real. The terms include the spin's multiplicity and the symmetry number, which for a complex and its clusters is that of its donors on the nearest ideal polyhedron, halved if it's chiral and its ligand isn't. A linear complex has the whole molecule's, if that is larger. Other forms, conformers and orbital degeneracy aren't counted. Solutes are at 1 mol/L, and water is the pure liquid.", "stand_ins": "So it searched again, with a closed-shell element standing in for the centre, for the forms and outer waters of [Mn(C₂H₅O₇P₂)(H₂O)₄]⁻. DFT relaxed both results with the real element, and the second was taken if it was clearly lower or a new form.", "energies": "Final energies are single points by PySCF, in the def2-TZVPD basis with density fitting, in SMD's continuum of water at 25 °C, with SMD18's radii for Br and I and at least 2 Å for each metal. Elements past Kr have def2's scalar-relativistic core potentials, and there is no other relativity, no spin–orbit coupling and no counterpoise correction. The second continuum is C-PCM, with 1.2 times the van der Waals radii (1.32 Å for H, and at least 2.4 Å for metals) and no surface tensions. The values in a vacuum are on the same structures. There most ions with two or more negative charges don't bind their last electrons, which only the basis holds in. Open shells are unrestricted. Several fillings of the centre's open shell were tried where its levels lie close.", "water": "With outer waters, a water molecule's chemical potential is the step from (H₂O)₁₂ to (H₂O)₁₃, by the means of about 16 searches of each. Without them, it's that of one molecule in the continuum, at 55.34 mol/L.", "protons": "With outer waters, the proton's chemical potential is calculated, as the step from (H₂O)₁₂ to H⁺(H₂O)₁₂. Without them it isn't calculated: its hydration free energy is −1112.5 kJ/mol, which Tissandier and colleagues derived from measurements (as given by Kelly, Cramer and Truhlar, J. Phys. Chem. B 111, 408).", "properties": "Charges, spins and Wiberg's bond orders are of ωB97M-V's orbitals in SMD, in intrinsic atomic orbitals that are built on the free atoms' Hartree–Fock orbitals. The frontier levels are that calculation's too, where the lowest empty one is often a diffuse state, and the dipole is about the centre of mass.", "tests": "Of 464 species that were searched again with twice the starts, 13 came out over 14 kJ/mol lower with outer waters, which is 2.5 powers of ten in a constant, and 13 as much higher. The largest fall was 25 kJ/mol. Of 925 searches of outer waters on ions that had several, 1 ended over 25 kJ/mol above their middle one, or the lower of two. Such a stray is left out, but wouldn't be noticed in a complex with a ligand, which nearly always has only one. In 189 reactions with no outer waters, ωB97M-V/def2-QZVPPD was 2.9 kJ/mol from the main method on average (4.2% of their free energies' mean size). In 189 reactions with no outer waters, ωB97M-V by Psi4 was 0.9 kJ/mol from the main method on average (1.3% of their free energies' mean size).", "runs": "The runs below include those on rival forms, whose warnings needn't apply to the forms that are used."}, "results": [{"model": "with 12 outer waters", "equation": "[Mn(C₂H₆O₇P₂)(H₂O)₄] ⇌ [Mn(C₂H₅O₇P₂)(H₂O)₄]⁻ + H⁺", "known_error": "Against 183 pKa values of complexes and oxoacids that were measured, or follow from measured constants, ωB97M-V's values with 12 outer waters were 1.6 powers of ten off on average (26% of their mean size), with a mean error of −0.3. The other methods' average misses were: PBE0-D3(BJ) 2.2, r²SCAN-D4 2.6, CCSD(T) 2.1 (on 81). Between like-charged cases that differ only in the ion or the ligand, the 1548 changes were off by 55% of their measured mean size, and 90% of the 1221 of a power of ten or more had the right sign. Within one oxidation state, the 563 changes were off by 80% of their measured mean size, and 85% of the 362 of a power of ten or more had the right sign. The check of ωB97M-V, whose marks were 2 powers of ten, 50% and 85%, was missed. For the 50 with this case's charges, the mean error was −1.0, with a standard deviation of 2.2. For the 6 with this ion, the mean error was −0.4, with a standard deviation of 2.2. For the 4 with this ligand, the mean error was +0.4.", "scatter": "Independent searches of one solute's outer waters scatter by about 6 kJ/mol, which here is a standard deviation of about 1.4 in the value.", "pKa": {"ωB97M-V": 6.1, "PBE0-D3(BJ)": 4.8, "r²SCAN-D4": 4.5}, "agreement": "The 3 methods agree in sign, and span 1.6, or 26% of ωB97M-V's value. They share the structures and the model of the water, whose errors aren't in that spread."}, {"model": "with no outer waters", "equation": "[Mn(C₂H₆O₇P₂)(H₂O)₄] ⇌ [Mn(C₂H₅O₇P₂)(H₂O)₄]⁻ + H⁺", "known_error": "Against 184 pKa values of complexes and oxoacids that were measured, or follow from measured constants, ωB97M-V's values with no outer waters were 3.7 powers of ten off on average (61% of their mean size), with a mean error of −1.6. The other methods' average misses were: PBE0-D3(BJ) 3.7, r²SCAN-D4 3.6, LC-ωPBE-D3(BJ) 3.8, CCSD(T) 4.3 (on 98). Between like-charged cases that differ only in the ion or the ligand, the 1583 changes were off by 91% of their measured mean size, and 87% of the 1256 of a power of ten or more had the right sign. Within one oxidation state, the 564 changes were off by 118% of their measured mean size, and 85% of the 363 of a power of ten or more had the right sign. The check of ωB97M-V, whose marks were 2 powers of ten, 50% and 85%, was missed. For the 51 with this case's charges, the mean error was −1.4, with a standard deviation of 3.9. For the 6 with this ion, the mean error was −0.8, with a standard deviation of 2.0. For the 4 with this ligand, the mean error was +0.4.", "pKa": {"ωB97M-V": 6.1, "PBE0-D3(BJ)": 8.7, "r²SCAN-D4": 7.4, "LC-ωPBE-D3(BJ)": 8.7}, "agreement": "The 4 methods agree in sign, and span 2.6, or 43% of ωB97M-V's value. They share the structures and the model of the water, whose errors aren't in that spread.", "in_another_continuum": {"ωB97M-V in C-PCM": 8.8}}], "free_energy's_parts_kJ_per_mol": {"ωB97M-V energy in a vacuum": 1490.6, "ωB97M-V SMD solvation": -296.3, "the protons' cited hydration": -1112.5, "B3LYP-D4 nuclear motion, with spin and symmetry": -46.7, "total with no outer waters": 35.0, "ωB97M-V change to the model with outer waters": 0.0, "total with 12 outer waters": 35.0}, "species": [{"species": "[Mn(C₂H₆O₇P₂)(H₂O)₄]", "spin": "sextet", "spins_tried": ["sextet"], "ωB97M-V_⟨S²⟩": 8.752, "coordination_number": 6, "shape": "octahedral", "opposite_each_other": ["H₂O and H₂O", "H₂O and phosphoryl O of C₂H₆O₇P₂", "H₂O and phosphoryl O of C₂H₆O₇P₂"], "bonds_to_the_centre": [{"donor": "phosphoryl O of C₂H₆O₇P₂", "B3LYP-D4_lengths_Å": [2.167, 2.181], "ωB97M-V_bond_orders": [0.18, 0.17]}, {"donor": "H₂O", "B3LYP-D4_lengths_Å": [2.22, 2.234, 2.238, 2.245], "ωB97M-V_bond_orders": [0.15, 0.14, 0.15, 0.15]}], "ωB97M-V_charges_e": {"Mn": 1.45, "C₂H₆O₇P₂": -1.62, "H₂O, on average": 0.04}, "ωB97M-V_spin_on_the_centre": 4.8, "the_ligands'_movable_protons_are_on": {"phosphoryl O": 2, "alcohol O": 1}, "most_positive_proton": {"on": "O", "ωB97M-V_charge_e": 0.434, "B3LYP-D4_bond_length_Å": 0.973}, "ωB97M-V_levels_eV": {"highest filled": -9.28, "lowest empty": 0.535}, "ωB97M-V_dipole_D": 13.99, "ωB97M-V_SMD_solvation_energy_kJ_per_mol": -213.2, "B3LYP-D4_zero_point_energy_kJ_per_mol": 536.6, "symmetry_number": 2, "searched": {"relaxations by the learned potential": 308, "constitutions ranked by DFT": 32, "forms that DFT began to relax": 9}, "other_forms": [{"form": "[Mn(C₂H₆O₇P₂)(H₂O)₅]", "spin": "sextet", "shape": "octahedral", "donors": {"phosphoryl O of C₂H₆O₇P₂": 1, "H₂O": 5}, "the_ligands'_movable_protons_are_on": {"phosphoryl O": 2, "alcohol O": 1}, "free_energy_above_it_with_no_outer_waters_kJ_per_mol": {"ωB97M-V": 22.3, "PBE0-D3(BJ)": 18.7, "r²SCAN-D4": 17.6, "LC-ωPBE-D3(BJ)": 23.8}}, {"form": "[Mn(C₂H₆O₇P₂)(H₂O)₃]", "spin": "sextet", "shape": "trigonal bipyramidal", "donors": {"phosphoryl O of C₂H₆O₇P₂": 2, "H₂O": 3}, "the_ligands'_movable_protons_are_on": {"phosphoryl O": 2, "alcohol O": 1}, "free_energy_above_it_with_no_outer_waters_kJ_per_mol": {"ωB97M-V": 12.5, "PBE0-D3(BJ)": 9.7, "r²SCAN-D4": 15.7, "LC-ωPBE-D3(BJ)": 5.1}}], "B3LYP-D4_harmonic_wavenumbers_cm⁻¹": "38 49 51 62 73 84 86 92 96 127 129 144 153 158 183 188 194 211 227 230 248 263 269 280 285 293 299 303 319 325 333 342 356 359 389 400 436 451 468 469 492 494 515 522 532 538 624 784 814 826 847 863 924 967 974 1034 1057 1081 1116 1136 1159 1163 1332 1386 1434 1449 1574 1575 1592 1596 3043 3127 3150 3262 3324 3672 3738 3750 3753 3753 3805 3805 3829 3830", "B3LYP-D4_atoms_Å": "Mn 0.000 0.000 0.000; O 1.817 -1.176 -0.264; P 1.772 -2.526 -0.943; O 3.310 -2.941 -1.135; O 1.013 -2.614 -2.242; C 0.996 -3.774 0.200; C 2.020 -4.577 0.999; O 0.216 -4.686 -0.592; P -0.180 -2.894 1.338; O -0.956 -1.873 0.522; O 0.501 -2.372 2.571; O -1.173 -4.066 1.819; H 2.649 -5.164 0.315; H 2.664 -3.913 1.590; H 1.507 -5.268 1.685; O 0.539 0.288 2.160; O 0.973 1.948 -0.434; O -0.386 -0.291 -2.185; O -1.978 1.013 0.230; H 3.453 -3.742 -1.668; H -0.017 -4.232 -1.423; H -1.599 -4.538 1.082; H 0.605 -0.651 2.484; H 1.414 0.679 2.308; H 0.847 2.671 0.202; H 0.793 2.335 -1.305; H 0.040 -1.162 -2.395; H -1.320 -0.386 -2.427; H -1.963 1.930 0.549; H -2.608 0.552 0.807", "its_clusters_with_outer_waters": [{"hydrogen_bonds_given_to_the_outer_waters": 8, "hydrogen_bonds_taken_from_them": 7, "ωB97M-V_charge_on_them_e": 0.17, "B3LYP-D4_bonds_to_the_centre_Å": {"phosphoryl O of C₂H₆O₇P₂": [2.183, 2.189], "H₂O": [2.2, 2.214, 2.246, 2.272]}, "ωB97M-V_chemical_potential_less_that_with_no_outer_waters_kJ_per_mol": -32.3}], "the_first_cluster's_B3LYP-D4_atoms_Å": "Mn 0.000 0.000 0.000; O 1.690 -1.361 -0.288; P 1.569 -2.800 -0.765; O 3.009 -3.420 -0.942; O 0.723 -2.964 -2.016; C 0.736 -3.840 0.536; C 1.677 -4.829 1.220; O -0.320 -4.570 -0.124; P -0.057 -2.718 1.787; O -0.900 -1.702 1.029; O 0.965 -2.144 2.730; O -1.010 -3.665 2.643; H 2.097 -5.523 0.479; H 2.502 -4.306 1.721; H 1.123 -5.410 1.972; O 0.929 0.521 2.007; O 1.042 1.654 -1.039; O -0.795 -0.697 -1.982; O -1.772 1.211 0.482; H 3.596 -2.885 -1.589; H -0.400 -4.207 -1.029; H -1.783 -4.058 2.149; H 0.982 -0.355 2.457; H 1.866 0.831 1.890; H 1.243 2.453 -0.495; H 0.526 1.947 -1.820; H -0.347 -1.561 -2.154; H -1.778 -0.867 -1.972; H -2.274 1.586 -0.282; H -1.527 1.954 1.074; O 1.663 3.630 0.741; H 0.895 3.557 1.357; H 1.763 4.571 0.537; O 3.673 -1.594 2.450; H 2.719 -1.830 2.499; H 3.671 -0.650 2.231; O -3.081 1.925 -1.791; H -3.621 2.721 -1.904; H -2.321 2.012 -2.414; O 4.335 -1.940 -2.618; H 4.297 -1.089 -2.126; H 3.612 -1.863 -3.288; O 3.738 0.251 -0.942; H 3.015 -0.372 -0.669; H 3.254 0.927 -1.444; O -0.451 2.840 2.302; H -0.729 3.167 3.171; H 0.014 1.984 2.462; O 2.059 -1.901 -4.202; H 1.506 -2.272 -3.473; H 1.715 -1.007 -4.345; O 3.396 1.554 1.530; H 2.965 2.401 1.283; H 3.637 1.143 0.669; O -2.857 -4.744 1.010; H -2.074 -4.883 0.433; H -3.204 -5.626 1.211; O -3.463 -0.887 -1.889; H -3.601 -1.265 -0.985; H -3.561 0.083 -1.797; O -0.715 1.737 -3.180; H -0.686 0.769 -2.987; H -0.552 1.834 -4.130; O -3.565 -1.981 0.626; H -2.608 -1.825 0.819; H -3.628 -2.955 0.659"}, {"species": "[Mn(C₂H₅O₇P₂)(H₂O)₄]⁻", "spin": "sextet", "spins_tried": ["sextet"], "ωB97M-V_⟨S²⟩": 8.752, "coordination_number": 6, "shape": "octahedral", "opposite_each_other": ["H₂O and H₂O", "H₂O and phosphoryl O of C₂H₅O₇P₂", "H₂O and phosphoryl O of C₂H₅O₇P₂"], "bonds_to_the_centre": [{"donor": "phosphoryl O of C₂H₅O₇P₂", "B3LYP-D4_lengths_Å": [2.115, 2.181], "ωB97M-V_bond_orders": [0.21, 0.17]}, {"donor": "H₂O", "B3LYP-D4_lengths_Å": [2.233, 2.245, 2.254, 2.269], "ωB97M-V_bond_orders": [0.15, 0.14, 0.14, 0.14]}], "ωB97M-V_charges_e": {"Mn": 1.44, "C₂H₅O₇P₂": -2.55, "H₂O, on average": 0.03}, "ωB97M-V_spin_on_the_centre": 4.79, "the_ligands'_movable_protons_are_on": {"phosphoryl O": 1, "alcohol O": 1}, "most_positive_proton": {"on": "O", "ωB97M-V_charge_e": 0.431, "B3LYP-D4_bond_length_Å": 0.971}, "ωB97M-V_levels_eV": {"highest filled": -8.784, "lowest empty": 0.581}, "ωB97M-V_dipole_D": 24.79, "ωB97M-V_SMD_solvation_energy_kJ_per_mol": -509.6, "B3LYP-D4_zero_point_energy_kJ_per_mol": 506.9, "symmetry_number": 2, "searched": {"relaxations by the learned potential": 616, "constitutions ranked by DFT": 64, "forms that DFT began to relax": 18}, "other_forms": [{"form": "[Mn(C₂H₅O₇P₂)(H₂O)₃]⁻", "spin": "sextet", "shape": "octahedral", "donors": {"phosphoryl O of C₂H₅O₇P₂": 3, "H₂O": 3}, "the_ligands'_movable_protons_are_on": {"phosphoryl O": 1, "alcohol O": 1}, "free_energy_above_it_with_no_outer_waters_kJ_per_mol": {"ωB97M-V": -1.0, "PBE0-D3(BJ)": 1.1, "r²SCAN-D4": 4.8, "LC-ωPBE-D3(BJ)": -4.7}}, {"form": "[Mn(C₂H₅O₇P₂)(H₂O)₂]⁻", "spin": "sextet", "shape": "square pyramidal", "donors": {"phosphoryl O of C₂H₅O₇P₂": 3, "H₂O": 2}, "the_ligands'_movable_protons_are_on": {"phosphoryl O": 1, "alcohol O": 1}, "free_energy_above_it_with_no_outer_waters_kJ_per_mol": {"ωB97M-V": 14.1, "PBE0-D3(BJ)": 10.5, "r²SCAN-D4": 18.2, "LC-ωPBE-D3(BJ)": 4.8}}], "B3LYP-D4_harmonic_wavenumbers_cm⁻¹": "11i 33 52 62 86 91 96 98 124 133 139 151 164 187 193 205 226 236 240 241 254 263 278 283 291 297 307 328 328 342 351 366 384 401 429 448 468 471 477 484 505 524 529 538 564 627 776 813 882 916 950 981 993 1029 1044 1074 1092 1105 1145 1152 1336 1379 1438 1443 1574 1578 1587 1593 2904 3037 3120 3138 3250 3565 3754 3756 3758 3809 3810 3830 3832", "B3LYP-D4_atoms_Å": "Mn 0.000 0.000 0.000; O -1.906 -0.536 -0.915; P -3.138 -0.407 -0.038; O -3.058 -1.021 1.336; O -4.310 -1.130 -0.888; C -3.596 1.375 0.057; C -4.211 1.853 -1.263; O -4.559 1.529 1.117; P -2.081 2.412 0.511; O -1.038 1.455 1.130; O -1.533 3.039 -0.772; O -2.646 3.400 1.519; H -5.182 1.361 -1.423; H -3.559 1.625 -2.117; H -4.373 2.941 -1.233; O -0.428 -1.434 1.705; O 2.028 0.391 0.879; O 0.379 1.490 -1.620; O 0.978 -1.621 -1.223; H -5.133 -1.261 -0.388; H -4.259 2.312 1.623; H -1.423 -1.412 1.704; H -0.185 -2.357 1.532; H 2.794 0.244 0.301; H 2.229 -0.095 1.695; H -0.318 2.184 -1.378; H 1.236 1.941 -1.573; H 1.605 -2.194 -0.753; H 0.352 -2.226 -1.651", "forms_compared_with_outer_waters": {"about": "Each is from its own search, and as DFT left it. Their free energies are by ωB97M-V and the learned potential's vibrations, and are unsure by about 10 kJ/mol. ", "forms": [{"form": "[Mn(C₂H₅O₇P₂)(H₂O)₄]⁻", "spin": "sextet", "shape": "octahedral", "donors": {"phosphoryl O of C₂H₅O₇P₂": 2, "H₂O": 4}, "the_ligands'_movable_protons_are_on": {"phosphoryl O": 1, "alcohol O": 1}, "free_energy_kJ_per_mol": 0}, {"form": "[Mn(C₂H₅O₇P₂)(H₂O)₃]⁻", "spin": "sextet", "shape": "octahedral", "donors": {"phosphoryl O of C₂H₅O₇P₂": 3, "H₂O": 3}, "the_ligands'_movable_protons_are_on": {"phosphoryl O": 1, "alcohol O": 1}, "free_energy_kJ_per_mol": 18}]}, "its_clusters_with_outer_waters": [{"hydrogen_bonds_given_to_the_outer_waters": 6, "hydrogen_bonds_taken_from_them": 11, "ωB97M-V_charge_on_them_e": -0.27, "B3LYP-D4_bonds_to_the_centre_Å": {"phosphoryl O of C₂H₅O₇P₂": [2.136, 2.218], "H₂O": [2.212, 2.233, 2.275, 2.276]}, "ωB97M-V_chemical_potential_less_that_with_no_outer_waters_kJ_per_mol": -39.4}], "the_first_cluster's_B3LYP-D4_atoms_Å": "Mn 0.000 0.000 0.000; O -2.066 -0.455 -0.667; P -3.226 -0.314 0.321; O -2.963 -1.021 1.644; O -4.557 -0.860 -0.342; C -3.597 1.471 0.607; C -4.317 2.067 -0.606; O -4.504 1.576 1.709; P -1.994 2.422 0.935; O -0.932 1.376 1.341; O -1.594 3.114 -0.367; O -2.290 3.387 2.076; H -5.306 1.600 -0.718; H -3.745 1.909 -1.528; H -4.455 3.148 -0.464; O -0.333 -1.578 1.606; O 2.044 0.455 0.888; O 0.210 1.609 -1.534; O 0.930 -1.454 -1.384; H -4.638 -1.867 -0.424; H -4.083 1.265 2.544; H -1.302 -1.421 1.760; H -0.299 -2.514 1.298; H 2.618 -0.312 1.040; H 1.871 0.854 1.784; H -0.425 2.297 -1.172; H 1.115 1.996 -1.481; H 1.654 -1.979 -1.009; H 0.214 -2.107 -1.617; O 1.022 1.496 3.180; H 0.239 1.543 2.572; H 0.919 0.626 3.632; O -3.286 0.443 3.958; H -2.959 -0.144 3.244; H -2.560 1.074 4.169; O -1.298 -2.930 -1.711; H -1.745 -2.121 -1.378; H -1.170 -3.479 -0.907; O -0.819 -4.148 0.746; H -0.387 -4.988 0.963; H -1.699 -4.158 1.198; O -1.511 2.528 4.503; H -1.780 2.904 3.621; H -0.580 2.278 4.373; O -3.292 -3.693 1.776; H -3.639 -3.993 2.629; H -3.214 -2.704 1.834; O -3.928 5.484 1.732; H -3.612 6.180 2.327; H -3.326 4.707 1.900; O 2.790 2.394 -0.967; H 3.477 2.078 -1.573; H 2.717 1.699 -0.275; O -4.741 -3.465 -0.519; H -5.659 -3.767 -0.436; H -4.303 -3.715 0.331; O -2.748 5.549 -0.862; H -2.315 4.669 -0.734; H -3.217 5.681 -0.012; O 0.626 -1.083 4.136; H 1.447 -1.576 4.287; H 0.324 -1.356 3.236; O -1.708 0.427 -3.269; H -0.921 0.925 -2.976; H -2.024 0.061 -2.415"}], "run_times": ["a search by a learned potential (OrbMol-v2, with a cheap continuum), with single points and forces by B3LYP-D4 in C-PCM water in PySCF, 2 runs (32 to 33 atoms): 1,426 to 2,250 s each on 16 vCPUs (AMD EPYC).", "relaxation of the likeliest forms by B3LYP-D4 in C-PCM water, in PySCF, 5 runs (23 to 33 atoms): 459 to 2,559 s each on 16 vCPUs (AMD EPYC, Intel Xeon).", "a search by a learned potential (OrbMol-v2, with a cheap continuum), with single points by B3LYP-D4 in C-PCM water in PySCF (3 atoms): 18 s on 8 vCPUs (AMD EPYC).", "relaxation of the likeliest forms by B3LYP-D4 in C-PCM water, in PySCF (3 atoms): 17 s on 4 vCPUs (AMD EPYC).", "vibrations by B3LYP-D4 in C-PCM water, in PySCF (3 atoms): 5 s on 4 vCPUs (AMD EPYC).", "def2-TZVPD single points in PySCF, in four functionals in SMD water, and in ωB97M-V also in C-PCM and a vacuum (3 atoms): 11 s on 4 vCPUs (AMD EPYC).", "def2-TZVPD single points in PySCF, in four functionals in SMD water, and in ωB97M-V also in C-PCM and a vacuum, 11 runs (23 to 33 atoms): 876 to 2,392 s each on 8 vCPUs (AMD EPYC, Intel Xeon).", "vibrations by B3LYP-D4 in C-PCM water, in PySCF, 8 runs (26 to 33 atoms): 786 to 2,230 s each on 32 vCPUs (AMD EPYC, Intel Xeon).", "a search of outer waters by a learned potential (OrbMol-v2, with a cheap continuum), 3 runs (62 to 66 atoms): 998 to 1,624 s each on 32 vCPUs (AMD EPYC, Intel Xeon).", "relaxation with outer waters by B3LYP-D4 in C-PCM water, in PySCF, 5 runs (62 to 66 atoms): 1,753 to 2,241 s each on 32 vCPUs (AMD EPYC, Intel Xeon).", "vibrations with outer waters by B3LYP-D4 in C-PCM water, in PySCF, 14 runs (65 to 66 atoms): 2,225 to 5,999 s each on 32 vCPUs (AMD EPYC, Intel Xeon).", "def2-TZVPD single points in PySCF, in three functionals in SMD water, 2 runs (65 to 66 atoms): 1,467 to 1,687 s each on 60 vCPUs (Intel Xeon).", "a search by a learned potential (OrbMol-v2, with a cheap continuum and a closed-shell stand-in for the centre), with single points and forces by B3LYP-D4 in C-PCM water in PySCF (32 atoms): 1,621 s on 16 vCPUs (Intel Xeon).", "vibrations by B3LYP-D4 in C-PCM water, in PySCF (23 atoms): 1,116 s on 16 vCPUs (Intel Xeon).", "a search of outer waters by a learned potential (OrbMol-v2, with a cheap continuum), with a closed-shell stand-in for the centre, 2 runs (62 to 65 atoms): 1,029 to 1,761 s each on 32 vCPUs (AMD EPYC, Intel Xeon).", "def2-TZVPD single points in PySCF, in three functionals in SMD water (62 atoms): 1,992 s on 32 vCPUs (AMD EPYC)."]}